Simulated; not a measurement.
{"formula": "LaMnGe2", "space_group": "Cmcm", "property": "magnetocrystalline anisotropy and orbital moments", "method": {"name": "r²SCAN with spin–orbit coupling, in the projected form, by second variation, summed by tetrahedra", "program": "dft", "known_error": "On 20 ferromagnetic metals in our tests, given their measured structures and orders, it had the measured easy direction for 16 and the anisotropy constant within a factor of two for 10, but another order can reverse its sign. r²SCAN has no unique form for spins that can tilt. On 60 random magnets with small cells, in the DFT code but with smearing, older PAW data and coarser k-meshes, the spin–orbit part in its multicollinear form, which we trust less, differed from the projected form's by a median of 21%, and had the other sign for 6. In the projected form, second variation came within 10% of self-consistent runs for 56 of the 58 of those that had both."}, "notes": ["In the calculated order, spins are opposed in all of the Mn–Mn pairs at 3.02 Å and in none at 4.26 Å. The real crystal's pattern can be another.", "The anisotropy is for 0 K, and includes the dipolar energy. We haven't tested the orbital moments against measurements.", "The remaining notes are on the crystal's structure and ground state.", "r²SCAN can give a metal moments that are too large, or that the real one lacks, and can choose the wrong order."], "values": {"anisotropy_constant_MJ_per_m3": 0.71, "anisotropy_energy_meV_per_magnetic_atom": 0.38, "easy_axis": "b", "hard_axis": "a", "direction_is_clear_of_the_k_point_error": true, "orbital_moments_μB": {"spins along b": {"La": -0.002, "Mn": 0.011}, "spins along c": {"La": -0.002, "Mn": 0.015}}}, "structure": {"cell": {"a": 4.288, "b": 18.602, "c": 4.265}, "sites": [["La", "4c", 0, 0.0994, 0.25], ["Mn", "4c", 0, 0.751, 0.25], ["Ge", "4c", 0, 0.3246, 0.25], ["Ge", "4c", 0, 0.4647, 0.25]], "relaxed_in": "r²SCAN", "starting_structure": "a calculated one, made by putting other elements into a structure from the Materials Project or the Crystallography Open Database and relaxing it with the learned potential PET-OMat"}, "ground_state": {"method": "r²SCAN", "program": "dft", "energy_above_hull_meV_per_atom": 15, "magnetic_order": "antiferromagnetic"}, "notes_on_the_results": {"notes": ["Spin–orbit coupling is added to the collinear state by second variation. In r²SCAN the spin moments within atomic spheres are Mn ±3.72 μB.", "The easiest direction is b. Spins along c cost 0.375 meV per magnetic atom more, and along a, the hardest, 0.393. The barrier between the first two is K = 0.71 MJ/m³, to within about 0.02 from the k-points and how they are summed.", "In meV per magnetic atom, the energy along c less that along b is made of +0.303 from spin–orbit coupling in second variation with smearing, +0.019 from removing the smearing and +0.054 from the dipolar fields between the atoms (without a sample's shape). Half the change in each element's spin–orbit energy is La +0.112, Mn +0.104, Ge +0.081. That splits what two elements cause together equally between them, and would add up to the first part if second order were exact.", "Orbital moments are means over a site's atoms, projected on orthogonalised (Löwdin) atomic orbitals, in second variation, and positive where parallel to the atom's spin.", "The dipolar part is summed over the spin density of the run without spin–orbit coupling. It leaves out each atom's field on itself, taking an atom to be all the points that lie nearest to it. With touching spheres as the atoms, it would be +0.051 meV per magnetic atom, in place of +0.054.", "In its projected form, r²SCAN sees the spin density only along the direction that is being tested, so a tilt of the spins away from that direction has no exchange field.", "The finest k-mesh has 1,152 points. The directions' energies are summed on it by tetrahedra, which have no smearing but converge more slowly with the k-mesh. The density, the spin and orbital moments and the elements' shares have a Gaussian smearing of 0.1 eV. The PAW data and the cutoff, of 528 eV, are the defaults of the DFT code."]}, "run_times": {"this_property": ["r²SCAN single point (16 atoms, 144 k-points, spin-polarised): 20 s on 8 vCPUs (Intel Xeon).", "NumPy and SciPy, dipolar sum over the spin density: 5 s on 8 vCPUs (Intel Xeon).", "r²SCAN single point with force-theorem magnetic anisotropy, continued from the converged state (16 atoms, 144 k-points, 1,152-point k-mesh for the non-self-consistent bands, spin-polarised): 6.1 min on 8 vCPUs (Intel Xeon).", "Together these used 52 vCPU-minutes."]}}